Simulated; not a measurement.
{"formula": "Nb5IrPt4", "space_group": "P4/mmm", "property": "electric field gradients and quadrupole couplings", "method": {"name": "r²SCAN", "program": "dft", "known_error": "These runs use's own PAW data, which differ from the ground state's."}, "notes": ["The gradients are for atoms at rest. Vzz is the tensor's principal value of largest size. A coupling is the size of eQVzz/h, for the isotope's tabulated quadrupole moment Q (Stone, IAEA, INDC(NDS)-0833, 2021). A site's number counts its element's sites in the structure's order.", "Spin–orbit coupling is left out, which can move the gradients at and beside Ir and Pt. In our tests it moved some heavy elements' by next to nothing, and Bi's in Bi₂Se₃ by over half."], "caution": "Some of these results are doubtful; see the notes after them.", "values": {"sites": {"Nb1": {"Vzz_1e21_V_per_m2": 0.79, "asymmetry": 0.0, "isotope": "93Nb", "quadrupole_coupling_size_MHz": 6.13, "highest_NQR_line_MHz": 1.02}, "Nb2": {"Vzz_1e21_V_per_m2": 0.75, "asymmetry": 0.0, "isotope": "93Nb", "quadrupole_coupling_size_MHz": 5.78, "highest_NQR_line_MHz": 0.963}, "Nb3": {"Vzz_1e21_V_per_m2": -1.52, "asymmetry": 0.0, "isotope": "93Nb", "quadrupole_coupling_size_MHz": 11.8, "highest_NQR_line_MHz": 1.96}, "Ir": {"Vzz_1e21_V_per_m2": 2.66, "asymmetry": 0.0, "Vzz_axis": "along c", "isotope": "191Ir", "quadrupole_coupling_size_MHz": 52.5, "highest_NQR_line_MHz": 26.2}, "Pt1": {"Vzz_1e21_V_per_m2": -13.3, "asymmetry": 0.0}, "Pt2": {"Vzz_1e21_V_per_m2": -11.4, "asymmetry": 0.0}}}, "structure": {"cell": {"a": 2.814, "c": 20.329}, "sites": [["Nb", "1a", 0, 0, 0], ["Nb", "2g", 0, 0, 0.2017], ["Nb", "2g", 0, 0, 0.4044], ["Ir", "1d", 0.5, 0.5, 0.5], ["Pt", "2h", 0.5, 0.5, 0.1007], ["Pt", "2h", 0.5, 0.5, 0.3015]], "relaxed_in": "r²SCAN", "starting_structure": "a calculated one from the Alexandria database"}, "ground_state": {"method": "r²SCAN", "program": "dft", "energy_above_hull_meV_per_atom": 0, "magnetic_order": "none"}, "notes_on_the_results": {"notes": ["At Ir, a coarser mesh of k-points changes the gradient by 12%.", "By Löwdin's projections in the DFT code, Ir's d orbitals hold 7.86 electrons, and dxy + dx²−y² − (dxz + dyz)/2 − dz² is +0.05, with z along the axis of Vzz. These counts move charge from anions to cations, so they compare only between sites with like neighbours, and to about 0.03 electron. A positive imbalance makes Vzz more positive, but uneven p orbitals, which aren't counted, often outweigh it.", "The gradient at Pt1 and Pt2 is what is left of large parts that cancel.", "The gradient at Ir is less sure than the known error says.", "At Nb1, Nb2, Nb3, Pt1 and Pt2, a coarser mesh of k-points may change the gradient by up to a quarter, or by 0.04 × 10²¹ V/m² where it is small.", "We haven't compared a gradient at Pt1 and Pt2 with measurement, so the known error doesn't cover it."]}, "run_times": {"this_property": ["r²SCAN single point with electric field gradients (10 atoms, 2,646 k-points): 2.4 min on 4 vCPUs (Intel Xeon).", "r²SCAN single point with electric field gradients on a coarser k-mesh as a check (10 atoms, 1,156 k-points): 2.3 min on 4 vCPUs (Intel Xeon).", "r²SCAN single point (10 atoms, 676 k-points): 34 s on 4 vCPUs (AMD EPYC).", "Together these used 21 vCPU-minutes."]}}